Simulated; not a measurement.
{"material": "monolayer GaTe on Hf(0001)", "family": "contacts to monolayer semiconductors", "design": {"channel": "GaTe", "contact": "Hf", "face": null}, "system": "monolayer GaTe on Hf(0001)", "channel": "GaTe", "contact": "Hf", "contact_structure": "hcp", "contact_face": "(0001)", "method": "One unstrained sheet on a slab of the contact, relaxed in r²SCAN+rVV10 by our DFT code, with 0.1 eV of Gaussian smearing, from a structure that the learned potential PET-MAD had chosen and relaxed. The free sheet's HSE06 band edges, with spin–orbit shifts from r²SCAN in VASP, are placed by the electrostatic potential at the sheet's innermost atoms. The values are the cells' weighted mean.", "check_against_measurements": {"summary": "Against published spectra of 18 monolayers on clean conductors (such as those of Bruix et al.), hole barriers were 0.20 eV off (root mean square, and 0.64 at worst), and the change from one channel to another 0.13 eV off, while three monolayer transistors' electron barriers (Xing et al. and Liu et al.) were 0.16 to 0.63 eV under the calculated ones. The change from one contact to another is much less sure: in those spectra it was 0.23 eV off, no better than predicting no change (0.20), and in devices, mostly of thicker flakes that were calculated as one sheet, it was 0.34 eV off against 0.42, a gain that rests on one laboratory's series, with only 5 of 14 large calculated changes measured at half their size or more. One more measured contact gave no result, as its relaxation didn't settle. A later comparison, with one spectrum each of MoSSe, WSSe, PtTe₂, phosphorene, arsenene and PbI₂ (such as that of Sakano et al.), was worse: their hole barriers were 0.38 eV off (0.73 for phosphorene), and a change of channel 0.41 eV, against 0.73 for predicting none. Beyond those, only the dichalcogenides of Mo and W, PtSe₂, InSe and GaSe were compared. The other properties, the metallic compounds and most of the other contacts weren't.", "properties": {"electron barrier": {"bar": "missed, with an error of 0.23 eV in a change of contact in spectra, against 0.20 for predicting no change, though it met the bar in devices and, over all the spectra, for a change of channel", "least_change_taken_as_resolved": "0.45 eV"}, "hole barrier": {"bar": "missed, with an error of 0.23 eV in a change of contact in spectra, against 0.20 for predicting no change, though it met the bar in devices and, over all the spectra, for a change of channel", "least_change_taken_as_resolved": "0.45 eV"}}, "failed": {"a barrier's change between two contacts, against spectra": "an error in a change of 0.23 eV, against a bar of 0.40 and 0.20 for predicting no change, though it beat that against devices"}}, "limits": "This is an ideal, clean and static contact to an undoped sheet, unlike a metal that is evaporated straight onto one. The free sheet's edges are moved rigidly, which leaves out the contact's screening of the gap and the mixing of their states. Barriers read from transistors can be far lower. Only pure Fe, Co and Ni have spin, and no charge density wave is looked for, though a contact's free top layer can relax into one. The sheet can shift one thin slab's work function by up to about 0.3 eV.", "caution": "Some of these results are doubtful; see the notes after them.", "definitions": "The electron barrier is the sheet's conduction edge less the Fermi level, and the hole barrier the Fermi level less its valence edge. The spacing is between the two facing planes of atoms. The work of separation parts the two without letting either relax.", "free_sheet": {"structure": "GaSe type", "lattice_A": [4.064, 4.064], "ionisation_energy_eV": 5.626, "electron_affinity_eV": 3.504}, "values": {"electron_barrier_eV": 0.73, "hole_barrier_eV": 1.392, "work_function_of_slab_underside_eV": 4.544, "vacuum_level_change_on_adding_sheet_eV": -0.263, "rigid_work_of_separation_J_per_m2": 1.596, "spacing_between_outer_planes_A": 2.562}, "cells": [{"contact_thickness": "4 planes", "contact_strains": [0.0038, 0.0038], "area_A2": 185.93, "weight": 0.5, "values": {"electron_barrier_eV": 0.674, "hole_barrier_eV": 1.448, "work_function_of_slab_underside_eV": 4.532, "vacuum_level_change_on_adding_sheet_eV": -0.309, "rigid_work_of_separation_J_per_m2": 1.379, "spacing_between_outer_planes_A": 2.591}, "largest_force_eV_per_A": 0.035, "structure_from_learned_potential": {"cell_A": [[-4.064, 14.078, 0.0], [-10.16, -10.558, 0.0], [0.0, 0.0, 29.36]], "symbols": ["Ga", "Ga", "Te", "Te", "Ga", "Ga", "Te", "Te", "Ga", "Ga", "Te", "Te", "Ga", "Ga", "Te", "Te", "Ga", "Ga", "Te", "Te", "Ga", "Ga", "Te", "Te", "Ga", "Ga", "Te", "Te", "Ga", "Ga", "Te", "Te", "Ga", "Ga", "Te", "Te", "Ga", "Ga", "Te", "Te", "Ga", "Ga", "Te", "Te", "Ga", "Ga", "Te", "Te", "Ga", "Ga", "Te", "Te", "Hf", "Hf", "Hf", "Hf", "Hf", "Hf", "Hf", "Hf", "Hf", "Hf", "Hf", "Hf", "Hf", "Hf", "Hf", "Hf", "Hf", "Hf", "Hf", "Hf", "Hf", "Hf", "Hf", "Hf", "Hf", "Hf", "Hf", "Hf", "Hf", "Hf", "Hf", "Hf", "Hf", "Hf", "Hf", "Hf", "Hf", "Hf", "Hf", "Hf", "Hf", "Hf", "Hf", "Hf", "Hf", "Hf", "Hf", "Hf", "Hf", "Hf", "Hf", "Hf", "Hf", "Hf", "Hf", "Hf", "Hf", "Hf", "Hf", "Hf", "Hf", "Hf", "Hf", "Hf", "Hf", "Hf", "Hf", "Hf", "Hf", "Hf", "Hf", "Hf", "Hf", "Hf", "Hf", "Hf", "Hf", "Hf", "Hf", "Hf", "Hf", "Hf", "Hf", "Hf"], "positions_A": [[-8.254, -6.522, 21.047], [-8.284, -6.462, 18.535], [-8.257, -4.189, 22.36], [-8.23, -4.226, 16.916], [-10.278, -3.015, 21.053], [-10.141, -3.056, 18.544], [-10.308, -0.668, 22.331], [-10.287, -0.768, 17.008], [-12.335, 0.499, 21.018], [-12.266, 0.404, 18.516], [-12.327, 2.835, 22.329], [-12.337, 2.734, 17.035], [-6.231, -3.002, 21.068], [-6.274, -3.157, 18.557], [-6.213, -0.658, 22.35], [-6.092, -0.831, 17.07], [-8.259, 0.463, 21.027], [-8.184, 0.24, 18.534], [-8.273, 2.835, 22.286], [-8.241, 2.691, 17.289], [-10.318, 3.996, 21.011], [-10.312, 3.938, 18.53], [-10.283, 6.353, 22.289], [-10.389, 6.285, 17.106], [-4.169, 0.47, 21.031], [-4.122, 0.394, 18.541], [-4.167, 2.841, 22.277], [-4.088, 2.817, 17.293], [-6.224, 4.011, 21.042], [-6.205, 3.966, 18.602], [-6.228, 6.39, 22.258], [-6.27, 6.376, 17.298], [-8.278, 7.576, 21.003], [-8.408, 7.571, 18.516], [-8.242, 9.902, 22.32], [-8.262, 9.909, 17.024], [-0.118, 0.481, 21.014], [-0.07, 0.508, 18.513], [-0.119, 2.83, 22.31], [-0.035, 2.81, 17.019], [-2.124, 4.024, 21.003], [-2.007, 4.098, 18.515], [-2.173, 6.369, 22.297], [-2.098, 6.461, 17.109], [-4.182, 7.586, 21.01], [-4.168, 7.579, 18.529], [-4.196, 9.902, 22.337], [-4.202, 9.934, 17.028], [-6.209, 11.078, 21.022], [-6.255, 11.028, 18.519], [-6.202, 13.404, 22.339], [-6.105, 13.36, 17.031], [0.004, -0.03, 14.547], [-1.48, 2.828, 14.439], [-3.2, 0.167, 14.447], [-4.917, -2.5, 14.498], [-6.647, -5.205, 14.471], [-8.394, -7.902, 14.492], [-2.929, 5.673, 14.441], [-4.656, 3.016, 14.471], [-6.382, 0.362, 14.438], [-8.125, -2.335, 14.476], [-9.883, -5.054, 14.47], [-4.347, 8.519, 14.438], [-6.089, 5.844, 14.472], [-7.82, 3.187, 14.474], [-9.57, 0.531, 14.444], [-11.341, -2.196, 14.488], [-5.771, 11.396, 14.54], [-7.512, 8.686, 14.441], [-9.255, 6.012, 14.44], [-11.013, 3.355, 14.448], [-12.778, 0.677, 14.545], [-1.645, -0.838, 12.023], [-3.096, 2.011, 12.023], [-4.838, -0.67, 12.023], [-6.58, -3.352, 12.023], [-8.321, -6.033, 12.023], [-10.063, -8.715, 12.023], [-4.548, 4.86, 12.023], [-6.289, 2.179, 12.023], [-8.031, -0.503, 12.023], [-9.773, -3.184, 12.023], [-11.514, -5.866, 12.023], [-5.999, 7.709, 12.023], [-7.741, 5.028, 12.023], [-9.482, 2.346, 12.023], [-11.224, -0.335, 12.023], [-2.806, 7.542, 12.023], [-7.45, 10.558, 12.023], [-9.192, 7.877, 12.023], [-10.934, 5.195, 12.023], [-12.675, 2.514, 12.023], [-4.257, 10.391, 12.023], [0.0, 0.0, 9.413], [-1.451, 2.849, 9.413], [-3.193, 0.168, 9.413], [-4.935, -2.514, 9.413], [-6.676, -5.195, 9.413], [-8.418, -7.877, 9.413], [-2.903, 5.698, 9.413], [-4.644, 3.017, 9.413], [-6.386, 0.335, 9.413], [-8.128, -2.346, 9.413], [-9.869, -5.028, 9.413], [-4.354, 8.547, 9.413], [-6.096, 5.866, 9.413], [-7.837, 3.184, 9.413], [-9.579, 0.503, 9.413], [-11.321, -2.179, 9.413], [-5.806, 11.396, 9.413], [-7.547, 8.715, 9.413], [-9.289, 6.033, 9.413], [-11.03, 3.352, 9.413], [-12.772, 0.67, 9.413], [-1.645, -0.838, 7.0], [-3.096, 2.011, 7.0], [-4.838, -0.67, 7.0], [-6.58, -3.352, 7.0], [-8.321, -6.033, 7.0], [-10.063, -8.715, 7.0], [-4.548, 4.86, 7.0], [-6.289, 2.179, 7.0], [-8.031, -0.503, 7.0], [-9.773, -3.184, 7.0], [-11.514, -5.866, 7.0], [-5.999, 7.709, 7.0], [-7.741, 5.028, 7.0], [-9.482, 2.346, 7.0], [-11.224, -0.335, 7.0], [-2.806, 7.542, 7.0], [-7.45, 10.558, 7.0], [-9.192, 7.877, 7.0], [-10.934, 5.195, 7.0], [-12.675, 2.514, 7.0], [-4.257, 10.391, 7.0]]}, "structure_after_dft": {"cell_A": [[-4.064, 14.078, 0.0], [-10.16, -10.558, 0.0], [0.0, 0.0, 29.36]], "symbols": ["Ga", "Ga", "Te", "Te", "Ga", "Ga", "Te", "Te", "Ga", "Ga", "Te", "Te", "Ga", "Ga", "Te", "Te", "Ga", "Ga", "Te", "Te", "Ga", "Ga", "Te", "Te", "Ga", "Ga", "Te", "Te", "Ga", "Ga", "Te", "Te", "Ga", "Ga", "Te", "Te", "Ga", "Ga", "Te", "Te", "Ga", "Ga", "Te", "Te", "Ga", "Ga", "Te", "Te", "Ga", "Ga", "Te", "Te", "Hf", "Hf", "Hf", "Hf", "Hf", "Hf", "Hf", "Hf", "Hf", "Hf", "Hf", "Hf", "Hf", "Hf", "Hf", "Hf", "Hf", "Hf", "Hf", "Hf", "Hf", "Hf", "Hf", "Hf", "Hf", "Hf", "Hf", "Hf", "Hf", "Hf", "Hf", "Hf", "Hf", "Hf", "Hf", "Hf", "Hf", "Hf", "Hf", "Hf", "Hf", "Hf", "Hf", "Hf", "Hf", "Hf", "Hf", "Hf", "Hf", "Hf", "Hf", "Hf", "Hf", "Hf", "Hf", "Hf", "Hf", "Hf", "Hf", "Hf", "Hf", "Hf", "Hf", "Hf", "Hf", "Hf", "Hf", "Hf", "Hf", "Hf", "Hf", "Hf", "Hf", "Hf", "Hf", "Hf", "Hf", "Hf", "Hf", "Hf", "Hf", "Hf", "Hf", "Hf"], "positions_A": [[-8.234, -6.604, 20.892], [-8.242, -6.584, 18.4], [-8.247, -4.204, 22.056], [-8.246, -4.216, 16.913], [-10.334, -3.008, 20.901], [-10.279, -3.003, 18.407], [-10.318, -0.698, 22.207], [-10.346, -0.691, 16.939], [-12.361, 0.507, 20.973], [-12.341, 0.408, 18.493], [-12.324, 2.818, 22.294], [-12.323, 2.71, 17.016], [-6.181, -2.978, 20.895], [-6.19, -3.044, 18.399], [-6.23, -0.675, 22.206], [-6.025, -0.712, 16.988], [-8.289, 0.539, 20.98], [-8.181, 0.286, 18.5], [-8.274, 2.834, 22.353], [-8.212, 2.713, 17.25], [-10.288, 3.964, 21.02], [-10.282, 3.888, 18.547], [-10.275, 6.364, 22.199], [-10.356, 6.176, 17.012], [-4.144, 0.5, 21.018], [-4.086, 0.488, 18.544], [-4.162, 2.821, 22.33], [-4.113, 2.878, 17.26], [-6.222, 4.002, 21.108], [-6.213, 3.979, 18.646], [-6.216, 6.383, 22.317], [-6.29, 6.349, 17.262], [-8.209, 7.543, 20.967], [-8.405, 7.54, 18.485], [-8.244, 9.918, 22.185], [-8.22, 9.907, 16.949], [-0.108, 0.433, 20.967], [-0.035, 0.48, 18.489], [-0.086, 2.808, 22.192], [-0.078, 2.768, 16.959], [-2.163, 3.963, 20.974], [-2.037, 4.125, 18.496], [-2.147, 6.345, 22.202], [-2.222, 6.494, 17.023], [-4.211, 7.562, 21.015], [-4.243, 7.584, 18.544], [-4.193, 9.894, 22.295], [-4.269, 9.942, 17.016], [-6.169, 11.086, 20.968], [-6.26, 11.092, 18.489], [-6.193, 13.394, 22.291], [-6.092, 13.416, 17.012], [-0.011, -0.023, 14.553], [-1.487, 2.865, 14.416], [-3.218, 0.178, 14.448], [-4.96, -2.507, 14.475], [-6.659, -5.201, 14.47], [-8.395, -7.857, 14.48], [-2.906, 5.691, 14.38], [-4.654, 3.038, 14.448], [-6.391, 0.345, 14.377], [-8.129, -2.33, 14.474], [-9.884, -5.038, 14.466], [-4.349, 8.519, 14.442], [-6.111, 5.846, 14.447], [-7.811, 3.183, 14.447], [-9.547, 0.53, 14.419], [-11.318, -2.213, 14.474], [-5.777, 11.398, 14.545], [-7.543, 8.673, 14.412], [-9.278, 6.04, 14.378], [-11.01, 3.369, 14.451], [-12.783, 0.689, 14.555], [-1.645, -0.838, 12.057], [-3.096, 2.011, 12.057], [-4.838, -0.67, 12.057], [-6.58, -3.352, 12.057], [-8.321, -6.033, 12.057], [-10.063, -8.715, 12.057], [-4.548, 4.86, 12.057], [-6.289, 2.179, 12.057], [-8.031, -0.503, 12.057], [-9.773, -3.184, 12.057], [-11.514, -5.866, 12.057], [-5.999, 7.709, 12.057], [-7.741, 5.028, 12.057], [-9.482, 2.346, 12.057], [-11.224, -0.335, 12.057], [-2.806, 7.542, 12.057], [-7.45, 10.558, 12.057], [-9.192, 7.877, 12.057], [-10.934, 5.195, 12.057], [-12.675, 2.514, 12.057], [-4.257, 10.391, 12.057], [0.0, 0.0, 9.432], [-1.451, 2.849, 9.432], [-3.193, 0.168, 9.432], [-4.935, -2.514, 9.432], [-6.676, -5.195, 9.432], [-8.418, -7.877, 9.432], [-2.903, 5.698, 9.432], [-4.644, 3.017, 9.432], [-6.386, 0.335, 9.432], [-8.128, -2.346, 9.432], [-9.869, -5.028, 9.432], [-4.354, 8.547, 9.432], [-6.096, 5.866, 9.432], [-7.837, 3.184, 9.432], [-9.579, 0.503, 9.432], [-11.321, -2.179, 9.432], [-5.806, 11.396, 9.432], [-7.547, 8.715, 9.432], [-9.289, 6.033, 9.432], [-11.03, 3.352, 9.432], [-12.772, 0.67, 9.432], [-1.645, -0.838, 7.08], [-3.096, 2.011, 7.08], [-4.838, -0.67, 7.08], [-6.58, -3.352, 7.08], [-8.321, -6.033, 7.08], [-10.063, -8.715, 7.08], [-4.548, 4.86, 7.08], [-6.289, 2.179, 7.08], [-8.031, -0.503, 7.08], [-9.773, -3.184, 7.08], [-11.514, -5.866, 7.08], [-5.999, 7.709, 7.08], [-7.741, 5.028, 7.08], [-9.482, 2.346, 7.08], [-11.224, -0.335, 7.08], [-2.806, 7.542, 7.08], [-7.45, 10.558, 7.08], [-9.192, 7.877, 7.08], [-10.934, 5.195, 7.08], [-12.675, 2.514, 7.08], [-4.257, 10.391, 7.08]]}}, {"contact_thickness": "5 planes", "contact_strains": [0.0038, 0.0038], "area_A2": 185.93, "weight": 0.5, "values": {"electron_barrier_eV": 0.787, "hole_barrier_eV": 1.336, "work_function_of_slab_underside_eV": 4.556, "vacuum_level_change_on_adding_sheet_eV": -0.217, "rigid_work_of_separation_J_per_m2": 1.814, "spacing_between_outer_planes_A": 2.534}, "largest_force_eV_per_A": 0.067, "structure_from_learned_potential": {"cell_A": [[-4.064, 14.078, 0.0], [-10.16, -10.558, 0.0], [0.0, 0.0, 32.175]], "symbols": ["Ga", "Ga", "Te", "Te", "Ga", "Ga", "Te", "Te", "Ga", "Ga", "Te", "Te", "Ga", "Ga", "Te", "Te", "Ga", "Ga", "Te", "Te", "Ga", "Ga", "Te", "Te", "Ga", "Ga", "Te", "Te", "Ga", "Ga", "Te", "Te", "Ga", "Ga", "Te", "Te", "Ga", "Ga", "Te", "Te", "Ga", "Ga", "Te", "Te", "Ga", "Ga", "Te", "Te", "Ga", "Ga", "Te", "Te", "Hf", "Hf", "Hf", "Hf", "Hf", "Hf", "Hf", "Hf", "Hf", "Hf", "Hf", "Hf", "Hf", "Hf", "Hf", "Hf", "Hf", "Hf", "Hf", "Hf", "Hf", "Hf", "Hf", "Hf", "Hf", "Hf", "Hf", "Hf", "Hf", "Hf", "Hf", "Hf", "Hf", "Hf", "Hf", "Hf", "Hf", "Hf", "Hf", "Hf", "Hf", "Hf", "Hf", "Hf", "Hf", "Hf", "Hf", "Hf", "Hf", "Hf", "Hf", "Hf", "Hf", "Hf", "Hf", "Hf", "Hf", "Hf", "Hf", "Hf", "Hf", "Hf", "Hf", "Hf", "Hf", "Hf", "Hf", "Hf", "Hf", "Hf", "Hf", "Hf", "Hf", "Hf", "Hf", "Hf", "Hf", "Hf", "Hf", "Hf", "Hf", "Hf", "Hf", "Hf", "Hf", "Hf", "Hf", "Hf", "Hf", "Hf", "Hf", "Hf", "Hf", "Hf", "Hf", "Hf", "Hf", "Hf", "Hf", "Hf", "Hf", "Hf", "Hf", "Hf", "Hf"], "positions_A": [[-10.099, -7.633, 23.528], [-9.919, -7.915, 21.035], [-9.873, -5.24, 24.748], [-9.687, -5.444, 19.842], [-12.036, -4.151, 23.624], [-11.854, -4.368, 21.16], [-11.959, -1.67, 24.658], [-11.748, -1.951, 19.823], [-13.993, -0.542, 23.361], [-13.886, -0.7, 20.909], [-14.042, 1.865, 24.498], [-13.866, 1.58, 19.504], [-7.865, -3.982, 23.484], [-7.65, -4.053, 21.021], [-7.907, -1.707, 24.882], [-7.506, -1.668, 19.718], [-9.843, -0.534, 23.498], [-9.677, -0.65, 21.037], [-9.963, 1.822, 24.728], [-9.729, 1.745, 19.597], [-11.924, 2.992, 23.35], [-11.907, 2.811, 20.886], [-11.955, 5.315, 24.647], [-11.628, 5.16, 19.512], [-5.978, -0.345, 23.606], [-5.324, -0.377, 21.217], [-5.941, 1.86, 25.165], [-5.715, 1.752, 19.417], [-7.801, 2.959, 23.622], [-7.631, 2.772, 21.107], [-7.905, 5.354, 24.824], [-7.661, 5.136, 19.624], [-9.883, 6.485, 23.456], [-9.716, 6.366, 21.001], [-9.887, 8.848, 24.683], [-9.638, 8.7, 19.637], [-1.909, -0.353, 23.4], [-2.882, 0.277, 21.239], [-1.858, 1.822, 25.018], [-1.307, 1.27, 19.216], [-3.957, 3.154, 23.858], [-3.331, 2.737, 21.523], [-3.846, 5.484, 25.175], [-3.62, 4.882, 19.685], [-5.784, 6.453, 23.611], [-5.552, 6.192, 21.118], [-5.861, 8.912, 24.682], [-5.689, 8.474, 19.586], [-7.891, 10.135, 23.453], [-7.616, 9.983, 20.98], [-7.933, 12.442, 24.756], [-7.466, 12.052, 19.25], [0.06, -0.038, 16.991], [-1.467, 2.94, 16.938], [-3.194, 0.17, 17.018], [-5.011, -2.548, 16.958], [-6.719, -5.219, 16.964], [-8.425, -7.854, 16.951], [-2.896, 5.732, 16.985], [-4.634, 3.088, 17.012], [-6.439, 0.282, 16.99], [-8.168, -2.383, 16.998], [-9.876, -5.024, 17.009], [-4.319, 8.534, 16.966], [-6.098, 5.88, 17.062], [-7.787, 3.164, 17.176], [-9.562, 0.46, 16.962], [-11.302, -2.208, 17.001], [-5.72, 11.374, 16.996], [-7.551, 8.711, 17.054], [-9.276, 5.998, 17.085], [-10.951, 3.348, 17.051], [-12.693, 0.607, 17.015], [-1.645, -0.838, 14.537], [-3.096, 2.011, 14.537], [-4.838, -0.67, 14.537], [-6.58, -3.352, 14.537], [-8.321, -6.033, 14.537], [-10.063, -8.715, 14.537], [-4.548, 4.86, 14.537], [-6.289, 2.179, 14.537], [-8.031, -0.503, 14.537], [-9.773, -3.184, 14.537], [-11.514, -5.866, 14.537], [-5.999, 7.709, 14.537], [-7.741, 5.028, 14.537], [-9.482, 2.346, 14.537], [-11.224, -0.335, 14.537], [-2.806, 7.542, 14.537], [-7.45, 10.558, 14.537], [-9.192, 7.877, 14.537], [-10.934, 5.195, 14.537], [-12.675, 2.514, 14.537], [-4.257, 10.391, 14.537], [0.0, 0.0, 11.989], [-1.451, 2.849, 11.989], [-3.193, 0.168, 11.989], [-4.935, -2.514, 11.989], [-6.676, -5.195, 11.989], [-8.418, -7.877, 11.989], [-2.903, 5.698, 11.989], [-4.644, 3.017, 11.989], [-6.386, 0.335, 11.989], [-8.128, -2.346, 11.989], [-9.869, -5.028, 11.989], [-4.354, 8.547, 11.989], [-6.096, 5.866, 11.989], [-7.837, 3.184, 11.989], [-9.579, 0.503, 11.989], [-11.321, -2.179, 11.989], [-5.806, 11.396, 11.989], [-7.547, 8.715, 11.989], [-9.289, 6.033, 11.989], [-11.03, 3.352, 11.989], [-12.772, 0.67, 11.989], [-1.645, -0.838, 9.42], [-3.096, 2.011, 9.42], [-4.838, -0.67, 9.42], [-6.58, -3.352, 9.42], [-8.321, -6.033, 9.42], [-10.063, -8.715, 9.42], [-4.548, 4.86, 9.42], [-6.289, 2.179, 9.42], [-8.031, -0.503, 9.42], [-9.773, -3.184, 9.42], [-11.514, -5.866, 9.42], [-5.999, 7.709, 9.42], [-7.741, 5.028, 9.42], [-9.482, 2.346, 9.42], [-11.224, -0.335, 9.42], [-2.806, 7.542, 9.42], [-7.45, 10.558, 9.42], [-9.192, 7.877, 9.42], [-10.934, 5.195, 9.42], [-12.675, 2.514, 9.42], [-4.257, 10.391, 9.42], [0.0, 0.0, 7.0], [-1.451, 2.849, 7.0], [-3.193, 0.168, 7.0], [-4.935, -2.514, 7.0], [-6.676, -5.195, 7.0], [-8.418, -7.877, 7.0], [-2.903, 5.698, 7.0], [-4.644, 3.017, 7.0], [-6.386, 0.335, 7.0], [-8.128, -2.346, 7.0], [-9.869, -5.028, 7.0], [-4.354, 8.547, 7.0], [-6.096, 5.866, 7.0], [-7.837, 3.184, 7.0], [-9.579, 0.503, 7.0], [-11.321, -2.179, 7.0], [-5.806, 11.396, 7.0], [-7.547, 8.715, 7.0], [-9.289, 6.033, 7.0], [-11.03, 3.352, 7.0], [-12.772, 0.67, 7.0]]}, "structure_after_dft": {"cell_A": [[-4.064, 14.078, 0.0], [-10.16, -10.558, 0.0], [0.0, 0.0, 32.175]], "symbols": ["Ga", "Ga", "Te", "Te", "Ga", "Ga", "Te", "Te", "Ga", "Ga", "Te", "Te", "Ga", "Ga", "Te", "Te", "Ga", "Ga", "Te", "Te", "Ga", "Ga", "Te", "Te", "Ga", "Ga", "Te", "Te", "Ga", "Ga", "Te", "Te", "Ga", "Ga", "Te", "Te", "Ga", "Ga", "Te", "Te", "Ga", "Ga", "Te", "Te", "Ga", "Ga", "Te", "Te", "Ga", "Ga", "Te", "Te", "Hf", "Hf", "Hf", "Hf", "Hf", "Hf", "Hf", "Hf", "Hf", "Hf", "Hf", "Hf", "Hf", "Hf", "Hf", "Hf", "Hf", "Hf", "Hf", "Hf", "Hf", "Hf", "Hf", "Hf", "Hf", "Hf", "Hf", "Hf", "Hf", "Hf", "Hf", "Hf", "Hf", "Hf", "Hf", "Hf", "Hf", "Hf", "Hf", "Hf", "Hf", "Hf", "Hf", "Hf", "Hf", "Hf", "Hf", "Hf", "Hf", "Hf", "Hf", "Hf", "Hf", "Hf", "Hf", "Hf", "Hf", "Hf", "Hf", "Hf", "Hf", "Hf", "Hf", "Hf", "Hf", "Hf", "Hf", "Hf", "Hf", "Hf", "Hf", "Hf", "Hf", "Hf", "Hf", "Hf", "Hf", "Hf", "Hf", "Hf", "Hf", "Hf", "Hf", "Hf", "Hf", "Hf", "Hf", "Hf", "Hf", "Hf", "Hf", "Hf", "Hf", "Hf", "Hf", "Hf", "Hf", "Hf", "Hf", "Hf", "Hf", "Hf", "Hf", "Hf", "Hf"], "positions_A": [[-9.952, -7.646, 23.44], [-9.713, -7.827, 20.968], [-9.896, -5.293, 24.694], [-9.607, -5.413, 19.723], [-12.016, -4.148, 23.521], [-11.766, -4.341, 21.061], [-11.968, -1.708, 24.628], [-11.708, -1.946, 19.718], [-13.971, -0.573, 23.305], [-13.849, -0.726, 20.846], [-14.054, 1.85, 24.38], [-13.869, 1.596, 19.454], [-7.852, -4.036, 23.521], [-7.623, -4.08, 21.048], [-7.938, -1.762, 24.915], [-7.509, -1.719, 19.645], [-9.846, -0.548, 23.503], [-9.658, -0.67, 21.033], [-9.943, 1.804, 24.743], [-9.8, 1.704, 19.512], [-11.871, 2.979, 23.343], [-11.867, 2.807, 20.878], [-11.931, 5.282, 24.665], [-11.583, 5.175, 19.491], [-6.036, -0.492, 23.566], [-5.537, -0.355, 21.15], [-5.903, 1.804, 24.937], [-5.901, 1.839, 19.432], [-7.854, 2.957, 23.536], [-7.836, 2.878, 21.034], [-7.874, 5.304, 24.802], [-7.687, 5.188, 19.53], [-9.857, 6.444, 23.464], [-9.678, 6.389, 21.004], [-9.862, 8.801, 24.698], [-9.65, 8.683, 19.565], [-1.91, -0.476, 23.156], [-3.028, 0.149, 21.055], [-1.852, 1.779, 24.664], [-1.23, 1.343, 19.242], [-3.982, 3.097, 23.594], [-3.776, 2.591, 21.186], [-3.847, 5.371, 24.955], [-3.558, 4.872, 19.601], [-5.83, 6.42, 23.507], [-5.542, 6.133, 21.048], [-5.822, 8.851, 24.618], [-5.644, 8.407, 19.518], [-7.878, 10.02, 23.41], [-7.6, 9.854, 20.936], [-7.907, 12.374, 24.614], [-7.45, 11.997, 19.241], [0.035, -0.041, 16.984], [-1.457, 2.932, 16.928], [-3.204, 0.186, 17.032], [-5.013, -2.524, 16.947], [-6.709, -5.172, 16.932], [-8.461, -7.872, 16.946], [-2.875, 5.734, 16.938], [-4.638, 3.06, 17.006], [-6.388, 0.305, 16.971], [-8.157, -2.365, 16.942], [-9.872, -5.006, 16.938], [-4.335, 8.569, 16.937], [-6.102, 5.886, 17.025], [-7.83, 3.198, 17.117], [-9.569, 0.464, 16.922], [-11.314, -2.201, 16.93], [-5.737, 11.387, 16.984], [-7.563, 8.758, 17.038], [-9.304, 6.022, 17.048], [-11.002, 3.359, 17.018], [-12.715, 0.613, 16.99], [-1.645, -0.838, 14.546], [-3.096, 2.011, 14.546], [-4.838, -0.67, 14.546], [-6.58, -3.352, 14.546], [-8.321, -6.033, 14.546], [-10.063, -8.715, 14.546], [-4.548, 4.86, 14.546], [-6.289, 2.179, 14.546], [-8.031, -0.503, 14.546], [-9.773, -3.184, 14.546], [-11.514, -5.866, 14.546], [-5.999, 7.709, 14.546], [-7.741, 5.028, 14.546], [-9.482, 2.346, 14.546], [-11.224, -0.335, 14.546], [-2.806, 7.542, 14.546], [-7.45, 10.558, 14.546], [-9.192, 7.877, 14.546], [-10.934, 5.195, 14.546], [-12.675, 2.514, 14.546], [-4.257, 10.391, 14.546], [0.0, 0.0, 12.036], [-1.451, 2.849, 12.036], [-3.193, 0.168, 12.036], [-4.935, -2.514, 12.036], [-6.676, -5.195, 12.036], [-8.418, -7.877, 12.036], [-2.903, 5.698, 12.036], [-4.644, 3.017, 12.036], [-6.386, 0.335, 12.036], [-8.128, -2.346, 12.036], [-9.869, -5.028, 12.036], [-4.354, 8.547, 12.036], [-6.096, 5.866, 12.036], [-7.837, 3.184, 12.036], [-9.579, 0.503, 12.036], [-11.321, -2.179, 12.036], [-5.806, 11.396, 12.036], [-7.547, 8.715, 12.036], [-9.289, 6.033, 12.036], [-11.03, 3.352, 12.036], [-12.772, 0.67, 12.036], [-1.645, -0.838, 9.461], [-3.096, 2.011, 9.461], [-4.838, -0.67, 9.461], [-6.58, -3.352, 9.461], [-8.321, -6.033, 9.461], [-10.063, -8.715, 9.461], [-4.548, 4.86, 9.461], [-6.289, 2.179, 9.461], [-8.031, -0.503, 9.461], [-9.773, -3.184, 9.461], [-11.514, -5.866, 9.461], [-5.999, 7.709, 9.461], [-7.741, 5.028, 9.461], [-9.482, 2.346, 9.461], [-11.224, -0.335, 9.461], [-2.806, 7.542, 9.461], [-7.45, 10.558, 9.461], [-9.192, 7.877, 9.461], [-10.934, 5.195, 9.461], [-12.675, 2.514, 9.461], [-4.257, 10.391, 9.461], [0.0, 0.0, 7.1], [-1.451, 2.849, 7.1], [-3.193, 0.168, 7.1], [-4.935, -2.514, 7.1], [-6.676, -5.195, 7.1], [-8.418, -7.877, 7.1], [-2.903, 5.698, 7.1], [-4.644, 3.017, 7.1], [-6.386, 0.335, 7.1], [-8.128, -2.346, 7.1], [-9.869, -5.028, 7.1], [-4.354, 8.547, 7.1], [-6.096, 5.866, 7.1], [-7.837, 3.184, 7.1], [-9.579, 0.503, 7.1], [-11.321, -2.179, 7.1], [-5.806, 11.396, 7.1], [-7.547, 8.715, 7.1], [-9.289, 6.033, 7.1], [-11.03, 3.352, 7.1], [-12.772, 0.67, 7.1]]}}], "notes_on_the_results": {"notes": ["a bond in the sheet has changed by over 10%, so the barriers only say where the free sheet's edges would lie"]}, "run_times": ["starting structure from the learned potential PET-MAD, 2 runs (136 to 157 atoms): 79 to 120 s each on 16 vCPUs (AMD EPYC).", "r²SCAN+rVV10 relaxation in our DFT code, 2 runs (136 to 157 atoms): 2,217 to 6,478 s each on 60 vCPUs (AMD EPYC).", "r²SCAN+rVV10 single point in our DFT code, 2 runs (136 to 157 atoms): 365 to 675 s each on 60 vCPUs (AMD EPYC, Intel Xeon).", "r²SCAN+rVV10 single points on the whole and its two parts in our DFT code, 2 runs (136 to 157 atoms): 591 to 809 s each on 60 vCPUs (AMD EPYC, Intel Xeon)."]}